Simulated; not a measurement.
{"formula": "BiFe2Cl8", "space_group": "C2/m", "property": "refractive index and optical absorption", "method": {"name": "r²SCAN+U+rVV10 by independent particles, moved to HSE06's gap, without excitons, local fields, phonons or spin–orbit coupling", "program": "dft", "known_error": "We have no test on magnets, and in our tests on 54 other crystals with direct gaps over 1.2 eV, it missed the refractive index measured below the gap by 3% on average."}, "notes": ["In a magnet one shift for all transitions is crude, and those within an ion's own shell, which colour many such crystals, are missing. Local fields would lower the index and the absorption most for light polarised perpendicular to its chains. If p, d or f levels of Bi form a band edge, spin–orbit coupling mixes them, which can brighten a weak or forbidden transition, though not one that parity forbids, and can shrink the spread between polarisations.", "HSE06 can hold up moments and open a false gap in a compound that is really a metal, as many with one d electron or a mixed valence are.", "The onsets share the error of HSE06's gap. In our tests on 44 magnetic insulators of 3d metals, HSE06 missed the measured gap, mostly an edge of absorption, by 0.7 eV on average, and was usually too wide.", "The remaining notes are on the crystal's structure and ground state.", "In our tests on five chlorides and bromides, the gap in r²SCAN with a U was up to 1.5 eV too narrow.", "r²SCAN+U+rVV10 can choose the wrong magnetic order, or give one to a crystal that really has none."], "caution": "Some of these results are doubtful; see the notes after them.", "structure": {"cell": {"a": 13.069, "b": 7.358, "c": 6.304, "beta": 96.91}, "sites": [["Bi", "2a", 0, 0, 0], ["Fe", "4i", 0.1917, 0, 0.629], ["Cl", "4i", 0.1812, 0, 0.2637], ["Cl", "4i", 0.3533, 0, 0.7586], ["Cl", "8j", 0.0929, 0.2309, 0.7468]], "relaxed_in": "r²SCAN+U+rVV10 (U = 2.5 eV on Fe)", "starting_structure": "a calculated one from the Alexandria database"}, "values": {"refractive_index_at_long_wavelengths": 3.93, "electronic_permittivity": 21.4, "refractive_index_at_589_nm": 1.94, "refractive_index_at_589_nm_by_polarisation": {"at 18° from c": 1.82, "along b": 1.99, "at 25° from a": 2.02}, "birefringence_at_long_wavelengths": 5.459, "birefringence_at_589_nm": 0.204, "abbe_number": null, "onset_of_direct_absorption_at_1_per_μm_eV": 0.22, "onset_above_band_gap_eV": 0.02, "onset_of_direct_absorption_at_10_per_μm_eV": 0.28, "direct_absorption_at_589_nm_per_μm": 1.7, "efficiency_of_an_ideal_solar_cell_0.5_μm_thick_by_direct_absorption_percent": 0.2}, "ground_state": {"method": "r²SCAN+U+rVV10", "program": "dft", "energy_above_hull_meV_per_atom": 119, "magnetic_order": "antiferromagnetic"}, "notes_on_the_results": {"notes": ["Every transition is moved up by 0.04 eV, which makes the least direct gap 0.22 eV, as in HSE06. The band gap in HSE06 is 0.19 eV, and without phonons nothing is absorbed between the two.", "The transition across r²SCAN+U+rVV10's least direct gap is weak: its Kane energy 2|p|²/m is 0.06 eV, as a mean over polarisations. No transition at that point up to 3.0 eV higher has a mean Kane energy of 1 eV. But absorption is strong just above that gap, so the transition across the least direct gap doesn't describe the edge.", "Some polarisation reaches 1 per μm at 0.22 eV, but from 0.45 to 1.48 eV none does, and only at 1.98 eV do they all. The first polarisation lies at 28° from c and the last along b, 90° apart. In between, the strongest absorption falls back to 0.00 per μm, at 0.54 eV.", "Up to 7 eV, the mean ε₂, smoothed by 0.1 eV, has peaks of 27 at 0.3 eV, 0.44 at 2.0 eV, 4.1 at 5.2 eV and 3.9 at 6.5 eV.", "Light of 589 nm lies above the direct gap, so the index there is the real part of a complex one, which we haven't tested and which can change fast with the wavelength. The mean index rises by 0.0640 from 656 to 486 nm, for an Abbe number of 14.7, which doesn't count, since the crystal absorbs at or near those wavelengths.", "The mean indices, the absorption, its onsets and the efficiency are from n and k averaged over the three principal polarisations, whose permittivities are the eigenvalues of the complex tensor. The electronic permittivity is the mean of those eigenvalues in the static limit, and so needn't be the mean index squared. At 589 nm the three polarisations have indices of 1.83, 1.99 and 2.01, and coefficients 4πk/λ of 1.8, 0.44 and 2.9 per μm. The onsets that are given for single polarisations are for linear ones, which needn't be these. Where the polarisations differ much, a real film or powder can be far from their mean, depending on its grains' size and orientation.", "Sunlight (AM1.5G) offers 69.0 mA/cm² above the band gap of 0.19 eV, of which a film 500 nm thick on a mirror, with no reflection at its front, absorbs 24.1. With only the radiative loss of a perfect absorber with that gap, a film's efficiency would be 0.2%.", "At photon energies where a polarisation has a negative ε₁ and an ε₂ under 0.05, it reflects light and hardly absorbs it, so its k counts as zero in the absorption, the onsets and the efficiency. That holds for a uniform film, and for these smeared lines, which have no far tails. Lines with tails could absorb much of that light, and so could a film of very fine grains, unless all three ε₁ are negative. Counting that k would raise the efficiency from 0.2 to 0.6%.", "Where absorption is strong near so narrow a direct gap, a small error in that gap changes the index greatly, even at long wavelengths. So the index, the permittivity and any birefringence may be far off."]}, "run_times": {"this_property": ["HSE06 single point with band energies, 3 runs (22 atoms, 18 k-points, spin-polarised): from 28 s (bands at 5 k-points) to 57 s (bands at 6 k-points) on 32 vCPUs, summing to 2.0 min.", "PBEsol+U single point, 2 runs (22 atoms, 9 k-points, spin-polarised): 16 s each on 4 vCPUs (Intel Xeon).", "PBEsol+U search for the lowest filling of the orbitals (22 atoms, 9 k-points, spin-polarised, light settings): 2.0 min on 4 vCPUs (Intel Xeon).", "r²SCAN+U+rVV10 single point with independent-particle optics (22 atoms, 160 k-points, 80-point k-mesh for the optics, 231 bands, k·p interpolation between the k-points, spin-polarised): 2.2 min on 16 vCPUs (Intel Xeon).", "r²SCAN+U+rVV10 single point with independent-particle optics (22 atoms, 160 k-points, 1 k-point for the optics, 48 empty bands, spin-polarised): 1.7 min on 16 vCPUs (Intel Xeon).", "Together these used 2.3 vCPU-hours."]}}